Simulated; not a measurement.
{"material": "amorphous Hf₅₃Si₄₇ oxide", "family": "amorphous high-κ oxides", "design": {"base": "Hf", "second": "Si", "second_percent": 47, "third": null, "third_percent": 0, "fourth": null, "fourth_percent": 0, "nitrogen": 0}, "nominal_atomic_percent": {"Hf": 17.67, "O": 66.67, "Si": 15.67}, "method": "One cell of this glass, which learned potentials quenched from the melt and DFT then relaxed. One cell's values scatter about the glass's. Springs kept the hot anions from pairing. So fast a quench leaves more disorder than a real glass has, and the composition may really crystallise or unmix. VASP then calculated the cells in r²SCAN+rVV10 at one k-point, without spin. A learned potential proposes how the ions follow a strain or a field, and directions in which it slides are pinned. That can leave one cell's modulus a fifth too high. The moduli are Voigt's averages, an upper bound. Neighbours are counted within 1.32 times the cation's usual distance to its three nearest anions, and their means are over the cations. The mean bond length averages each kind of bond's median. The formation energy is from the elements' crystals and molecules, with no correction. The electrons' responses are plain r²SCAN's. The spectrum is of independent electrons on a finer mesh, with the empty bands raised by HSE06's shift. Tauc's line is fitted where α is 30,000 to 200,000 per cm, and no gap is given where it ends well below the cells' lowest transitions. The index is at 633 nm, from ε∞ in a finite field, with that spectrum's dispersion.", "check_against_measurements": {"summary": "Against measurements on dense films and bulk glasses of oxides and oxynitrides, this method's mean error, and its root-mean-square error in a change, were: density 1% low and 5% (45 cases); Young's modulus 18% low and 21% (29 cases); index 1% high and 3% (34 cases); dielectric constant κ 3% low and 37% (76 cases); Tauc gap 13% low and 23% (31 cases, and 1 with no value). Over amorphous materials of all sorts, they were 1% high and 2% for 50 bond lengths, and 1% high and 13% for 53 coordination numbers. No formation energy or thermal conductivity was compared.", "properties": {"density": {"bar": "met", "least_change_taken_as_resolved": "12%"}, "Young's modulus": {"bar": "missed, with an error in a change of 21% (23% among films), against a bar of 11% and 64% for predicting no change", "least_change_taken_as_resolved": "26%"}, "refractive index": {"bar": "missed, with an error in a change of 4.1% among films, against a bar of 3.5% and 19% for predicting no change", "least_change_taken_as_resolved": "7%"}, "dielectric constant κ": {"bar": "missed, with an error in a change of 37% (45% among films), against a bar of 15% and 90% for predicting no change", "least_change_taken_as_resolved": "57%"}, "Tauc gap": {"bar": "missed, with an error in a change of 23%, against a bar of 9% and 39% for predicting no change", "least_change_taken_as_resolved": "26%"}, "mean bond length": {"bar": "missed, with an error in a change of 2.7% among films, against a bar of 2% and 22% for predicting no change", "least_change_taken_as_resolved": "4%"}, "mean coordination number": {"bar": "missed, with an error in a change of 13% (15% among films), against a bar of 10% and 69% for predicting no change", "least_change_taken_as_resolved": "17%"}}}, "atoms_in_the_cell": {"Hf": 18, "O": 68, "Si": 16}, "density_g_per_cm3": 5.801, "youngs_modulus_gpa": 91.584, "mean_coordination": 5.059, "mean_bond_length_angstrom": 1.913, "formation_energy_ev_per_atom": -3.315, "static_dielectric_constant": 11.099, "refractive_index": 1.788, "tauc_gap_ev": 5.841, "bulk_modulus_gpa": 69.775, "shear_modulus_gpa": 35.74, "electronic_dielectric_constant": 3.129, "hse06_gap_between_levels_at_gamma_ev": 5.681, "failures": [], "structure_from_the_learned_potential": {"cubic_cell_side_angstrom": 11.121, "positions_angstrom": {"Hf": [[10.126, 3.552, 6.732], [1.31, 1.905, 1.974], [0.096, 0.473, 6.992], [3.428, 0.575, 4.927], [5.03, 0.812, 8.449], [6.408, 3.129, 0.295], [10.817, 4.489, 3.476], [4.148, 8.948, 10.755], [4.806, 3.017, 3.418], [9.73, 0.744, 4.063], [2.479, 2.927, 6.815], [6.386, 9.404, 4.443], [4.895, 6.293, 4.204], [2.963, 9.209, 7.618], [8.589, 7.498, 2.947], [2.451, 5.617, 1.875], [9.026, 4.64, 9.932], [0.431, 6.396, 7.008]], "O": [[6.939, 1.32, 8.489], [3.981, 5.931, 5.854], [5.946, 4.617, 4.665], [10.885, 9.457, 9.864], [9.301, 7.801, 4.782], [10.66, 2.56, 3.464], [2.404, 9.665, 3.261], [8.425, 9.128, 9.156], [0.485, 0.246, 3.028], [10.489, 5.022, 8.098], [0.689, 7.829, 5.577], [0.639, 7.3, 11.047], [9.008, 5.177, 2.889], [2.23, 7.253, 7.693], [10.956, 8.854, 3.248], [10.525, 10.269, 5.352], [0.433, 6.13, 2.233], [4.495, 10.585, 0.718], [4.833, 8.468, 3.465], [10.868, 1.696, 0.751], [0.992, 9.712, 1.014], [8.345, 2.382, 0.173], [4.114, 5.407, 8.717], [9.077, 11.022, 10.928], [6.996, 3.834, 9.528], [5.34, 0.859, 6.402], [4.945, 7.181, 10.46], [2.173, 4.921, 7.149], [0.588, 2.484, 7.501], [4.054, 4.769, 2.871], [8.932, 3.091, 8.307], [6.256, 7.392, 5.273], [0.029, 4.908, 5.408], [1.406, 10.326, 7.718], [8.876, 0.799, 2.282], [10.466, 5.006, 0.146], [7.762, 4.905, 0.528], [2.852, 5.626, 11.114], [4.634, 7.642, 7.481], [5.114, 1.975, 1.651], [6.65, 2.352, 4.623], [7.616, 9.137, 2.976], [2.335, 8.932, 9.958], [7.329, 7.274, 7.666], [9.871, 1.676, 5.834], [6.561, 3.456, 7.004], [5.414, 0.101, 4.082], [1.48, 3.899, 2.403], [2.674, 1.464, 0.565], [8.558, 4.095, 5.469], [1.778, 1.183, 5.786], [6.643, 3.696, 2.347], [4.397, 10.075, 8.923], [8.712, 6.49, 9.606], [3.274, 8.081, 1.292], [5.068, 4.528, 11.112], [9.473, 7.382, 1.206], [6.84, 6.376, 2.699], [2.919, 6.936, 3.458], [7.775, 0.03, 4.947], [5.118, 1.576, 10.405], [10.06, 7.611, 7.631], [3.547, 2.046, 8.135], [3.869, 2.694, 5.254], [3.473, 9.921, 5.884], [6.367, 9.482, 6.491], [9.844, 0.148, 8.357], [3.073, 1.559, 3.177]], "Si": [[7.55, 5.013, 2.114], [3.449, 6.108, 7.395], [10.656, 8.681, 4.897], [9.515, 10.272, 9.57], [0.906, 9.871, 2.597], [4.235, 1.061, 0.595], [7.013, 3.75, 5.491], [9.307, 1.212, 0.755], [6.121, 7.935, 6.858], [4.298, 5.68, 10.316], [0.912, 8.856, 10.747], [8.686, 7.656, 8.49], [7.329, 2.846, 8.305], [3.345, 8.4, 2.856], [10.717, 6.446, 0.812], [6.41, 0.853, 5.192]]}}, "structure_relaxed_by_dft": {"cubic_cell_side_angstrom": 11.078, "positions_angstrom": {"Hf": [[10.098, 3.547, 6.706], [1.304, 1.914, 1.966], [0.092, 0.475, 6.973], [3.406, 0.549, 4.898], [5.026, 0.781, 8.425], [6.389, 3.103, 0.298], [10.792, 4.487, 3.447], [4.137, 8.907, 10.741], [4.785, 3.014, 3.404], [9.676, 0.759, 4.039], [2.473, 2.904, 6.795], [6.371, 9.365, 4.422], [4.878, 6.277, 4.164], [2.953, 9.16, 7.617], [8.572, 7.49, 2.927], [2.448, 5.64, 1.851], [9.005, 4.59, 9.901], [0.457, 6.357, 6.977]], "O": [[6.932, 1.302, 8.474], [3.976, 5.912, 5.821], [5.917, 4.605, 4.64], [10.829, 9.43, 9.821], [9.218, 7.794, 4.795], [10.609, 2.562, 3.432], [2.369, 9.636, 3.265], [8.391, 9.084, 9.097], [0.459, 0.253, 3.018], [10.469, 5.003, 8.081], [0.694, 7.789, 5.539], [0.639, 7.258, 10.972], [8.974, 5.187, 2.875], [2.231, 7.215, 7.684], [10.865, 8.818, 3.241], [10.482, 10.238, 5.343], [0.428, 6.144, 2.226], [4.449, 10.53, 0.773], [4.804, 8.447, 3.446], [10.836, 1.667, 0.73], [0.979, 9.664, 1.012], [8.353, 2.416, 0.124], [4.136, 5.358, 8.673], [9.002, 10.972, 10.888], [6.96, 3.828, 9.492], [5.326, 0.856, 6.386], [4.94, 7.148, 10.427], [2.181, 4.896, 7.121], [0.584, 2.47, 7.491], [4.045, 4.766, 2.822], [8.9, 3.083, 8.268], [6.238, 7.37, 5.245], [0.062, 4.878, 5.385], [1.391, 10.276, 7.689], [8.814, 0.834, 2.263], [10.436, 4.955, 0.172], [7.728, 4.893, 0.522], [2.838, 5.604, 11.041], [4.625, 7.6, 7.462], [5.1, 1.964, 1.658], [6.645, 2.346, 4.6], [7.585, 9.122, 2.931], [2.335, 8.9, 9.923], [7.32, 7.205, 7.623], [9.83, 1.685, 5.805], [6.536, 3.441, 6.976], [5.388, 0.112, 4.063], [1.472, 3.909, 2.392], [2.658, 1.475, 0.547], [8.534, 4.112, 5.448], [1.76, 1.179, 5.759], [6.626, 3.679, 2.346], [4.389, 10.013, 8.913], [8.711, 6.456, 9.589], [3.22, 8.001, 1.301], [5.052, 4.498, 0.009], [9.425, 7.364, 1.17], [6.797, 6.373, 2.691], [2.88, 6.908, 3.484], [7.756, 0.024, 4.925], [5.114, 1.546, 10.375], [10.042, 7.582, 7.591], [3.529, 1.992, 8.102], [3.856, 2.67, 5.236], [3.461, 9.869, 5.871], [6.356, 9.451, 6.484], [9.783, 0.176, 8.328], [3.041, 1.553, 3.156]], "Si": [[7.514, 5.01, 2.105], [3.467, 6.088, 7.366], [10.593, 8.648, 4.907], [9.458, 10.239, 9.526], [0.868, 9.832, 2.59], [4.214, 1.051, 0.607], [6.99, 3.749, 5.463], [9.27, 1.215, 0.735], [6.114, 7.897, 6.836], [4.293, 5.646, 10.27], [0.904, 8.823, 10.693], [8.669, 7.604, 8.456], [7.3, 2.833, 8.278], [3.306, 8.364, 2.868], [10.669, 6.422, 0.791], [6.392, 0.851, 5.176]]}}, "run_times": ["melt and quench on the learned potential PET-MAD-S 1.6, 6 runs (102 atoms): 3,647 to 8,170 s each on 4 vCPUs (AMD EPYC, Intel Xeon).", "r²SCAN+rVV10 relaxation in VASP, 6 runs (102 atoms): 297 to 1,984 s each on 16 vCPUs (AMD EPYC, Intel Xeon).", "r²SCAN response to a field in VASP, 4 runs (102 atoms): 946 to 1,689 s each on 16 vCPUs (AMD EPYC, Intel Xeon).", "r²SCAN+rVV10 force constants in VASP, 4 runs (102 atoms): 469 to 864 s each on 16 vCPUs (AMD EPYC, Intel Xeon).", "r²SCAN+rVV10 elastic constants in VASP, 6 runs (102 atoms): 795 to 1,424 s each on 16 vCPUs (AMD EPYC, Intel Xeon).", "HSE06 levels in VASP, 4 runs (102 atoms): 144 to 257 s each on 16 vCPUs (AMD EPYC, Intel Xeon).", "r²SCAN optical spectrum in VASP, 4 runs (102 atoms): 489 to 727 s each on 16 vCPUs (AMD EPYC, Intel Xeon)."]}